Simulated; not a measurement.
{"formula": "ZnSnO3", "space_group": "R-3", "property": "lattice thermal conductivity", "of": {"temperature_K": 600}, "method": {"name": "the phonons' Boltzmann equation with three-phonon, four-phonon and isotope scattering, and wave-like tunnelling between branches, on forces from r²SCAN", "program": "The DFT code, phono3py 4.13 and FourPhonon 1.3, with our own scripts for the force constants", "known_error": "In our test of r²SCAN near 300 K on 7 crystals with such strongly damped phonons, it was typically a factor of 1.4 from the measured value, and mostly too low."}, "notes": ["The crystal is taken as perfectly ordered, and any mixing of its elements on one kind of site, as in a solid solution, would usually lower the conductivity, and greatly if their masses differ widely.", "The conductivity is a mean over directions, for the perfect lattice as it is at 0 K, whether or not that survives to this temperature.", "The force constants were fitted to the forces in 142 randomly displaced supercells, with Born charges found by perturbation theory with r²SCAN.", "The strongest bonds set the cubic forces' share, which says little of a loosely held atom.", "The carriers' medians are weighted by the heat that each mode carries, and that of the free path needn't be the product of the other two. These medians follow whichever modes still carry the heat, so more scattering can raise them.", "Branches are counted from the lowest at each wavevector.", "The phonons' mesh has 1,089 wavevectors, and a listed mode's share of the heat is that of all its equivalent wavevectors together. The modes nearest Γ also stand for the longer waves that the mesh misses, so their shares, and those of the lowest frequencies, depend on the mesh. The four-phonon rates are sampled at random, so the lifetime and share of a mode that is scattered mostly that way can be far off.", "Tunnelling between branches is in the conductivity, and is left out of the shares of the heat and of the medians.", "The grains' walls are taken to scatter every phonon. The values by axis within one grain have the bulk crystal's tunnelling.", "Wavevectors q are in the reciprocal axes of the conventional cell.", "The values leave out spin–orbit coupling.", "The remaining notes are on the crystal's structure and ground state.", "A real form can lie above another if it is made at high pressure or temperature. DFT can also misrank two forms, as r²SCAN puts rutile above anatase, and hcp Co above bcc.", "The gap of an oxide of Zn, Cd, In or tetravalent Sn in r²SCAN is often half the real one."], "caution": "Some of these results are doubtful; see the notes after them.", "structure": {"cell": {"a": 5.3, "c": 14.058}, "sites": [["Zn", "6c", 0, 0, 0.1351], ["Sn", "6c", 0, 0, 0.3503], ["O", "18f", 0.0074, 0.3061, 0.2519]], "relaxed_in": "r²SCAN", "starting_structure": "a calculated one from the Materials Project"}, "values": {"conductivity_W_per_m_K": 3.4, "conductivity_by_axis_W_per_m_K": {"a": 3.7, "b": 3.7, "c": 2.9}, "isotopically_pure_conductivity_W_per_m_K": 3.4, "conductivity_in_100_nm_grains_W_per_m_K": 2.7, "conductivity_by_axis_within_one_100_nm_grain_W_per_m_K": {"a": 2.9, "b": 2.9, "c": 2.2}, "frequency_below_which_heat_is_carried_in_100_nm_grains_cm-1": {"50%": 75, "90%": 239}, "percent_of_heat_by_the_lowest_three_branches_in_100_nm_grains": 74, "lattice_thermal_diffusivity_mm2_per_s": 1.0, "isochoric_heat_capacity_MJ_per_m3_K": 3.39, "heat_carriers": {"median_free_path_nm": 18, "median_speed_km_per_s": 3.2, "median_lifetime_ps": 4.6, "percent_of_heat_capacity_that_carries_half_the_heat": 0.66}, "frequency_below_which_heat_is_carried_cm-1": {"50%": 62, "90%": 194}, "percent_of_heat_by_frequency_cm-1": {"0 to 50": 40, "50 to 100": 39, "100 to 150": 7, "150 to 200": 5, "200 to 250": 2, "250 to 300": 1, "300 to 350": 1, "350 to 400": 1, "over 400": 5}, "percent_of_heat_by_branch": {"1": 17, "2": 45, "3": 19, "4": 2, "5": 1, "6": 2, "7 to 30": 14}, "modes_that_carry_the_most_heat": [{"branch": 2, "at": "q = (1/11, 0, 0)", "equivalent_wavevectors": 6, "frequency_cm-1": 23, "speed_km_per_s": 3.6, "lifetime_ps": 53, "percent_of_heat": 7.7}, {"branch": 3, "at": "q = (1/11, 0, 0)", "equivalent_wavevectors": 6, "frequency_cm-1": 45, "speed_km_per_s": 6.6, "lifetime_ps": 12, "percent_of_heat": 5.8}, {"branch": 2, "at": "q = (0, 1/11, 1/3)", "equivalent_wavevectors": 6, "frequency_cm-1": 35, "speed_km_per_s": 3.4, "lifetime_ps": 34, "percent_of_heat": 4.6}, {"branch": 2, "at": "q = (1/11, 0, 1/3)", "equivalent_wavevectors": 6, "frequency_cm-1": 35, "speed_km_per_s": 3.4, "lifetime_ps": 30, "percent_of_heat": 4.1}, {"branch": 3, "at": "q = (0, 0, 1/3)", "equivalent_wavevectors": 2, "frequency_cm-1": 45, "speed_km_per_s": 5.5, "lifetime_ps": 19, "percent_of_heat": 3.0}, {"branch": 3, "at": "q = (1/11, 0, 1/3)", "equivalent_wavevectors": 6, "frequency_cm-1": 58, "speed_km_per_s": 5.6, "lifetime_ps": 5.1, "percent_of_heat": 1.9}, {"branch": 1, "at": "q = (0, 1/11, 1/3)", "equivalent_wavevectors": 6, "frequency_cm-1": 31, "speed_km_per_s": 4.1, "lifetime_ps": 9.4, "percent_of_heat": 1.8}, {"branch": 2, "at": "q = (1/11, 1/11, 0)", "equivalent_wavevectors": 6, "frequency_cm-1": 40, "speed_km_per_s": 3.4, "lifetime_ps": 15, "percent_of_heat": 1.6}], "heat_capacity_weighted_anharmonic_linewidth_percent_of_frequency": 5.1, "cubic_forces_at_classical_thermal_displacements_percent_of_harmonic": 21, "four_phonon_percent_of_heat_carrying_phonons_scattering": 20, "tunnelling_percent_of_conductivity": 15}, "ground_state": {"method": "r²SCAN", "program": "dft", "energy_above_hull_meV_per_atom": 55, "magnetic_order": "none"}, "notes_on_the_results": {"notes": ["The conductivity would be 23% higher without four-phonon scattering, and unchanged in the relaxation-time approximation.", "Our own correction for the longest sound waves, which phono3py's mesh samples poorly, gives 11% of the conductivity.", "Tunnelling isn't calculated again for the mean values without four-phonon scattering, with one isotope of each element and in grains, but is held at 0.52 W/(m K).", "By the fitted force constants, the lowest optical mode at Γ is 119 cm⁻¹, moving the atoms mostly along c, with 68% of its kinetic energy on Zn and 31% on Sn; and the lowest mode of the waves that double the cell, at q = (0, 0, 3/2), is 61 cm⁻¹, moving the atoms mostly perpendicular to c, with 64% of its kinetic energy on Sn, 20% on O and 16% on Zn.", "At 600 K its phonons are strongly damped. Heat then also shifts their frequencies, which is left out, and can change the value by a third or more.", "A separate calculation of its harmonic spectrum, by frozen waves, found no imaginary mode at its own wavevectors.", "The remaining notes are on the crystal's structure and ground state.", "Another structure of this formula, one from the Materials Project in space group R3c, lies 23 meV per atom below the crystal."]}, "run_times": {"this_property": ["Drawing of randomly displaced supercells: 2 s on 4 vCPUs (AMD EPYC).", "r²SCAN single point, 144 runs: from 10 s (30 atoms, 9 k-points) to 27 s (50 atoms, 2×2×2 k-mesh) on 4 vCPUs (AMD EPYC), summing to 43 min.", "r²SCAN single point, 2 runs (50 atoms, 12 k-points): 9 s each on 16 vCPUs (AMD EPYC).", "r²SCAN DFPT permittivity and Born charges with their ground state (10 atoms, 5×5×5 k-mesh, further k-points of its own for the field's response): 15 s on 16 vCPUs (AMD EPYC).", "phono3py and FourPhonon, phonon Boltzmann transport with three-phonon scattering and randomly sampled four-phonon processes, after a fit of force constants to given forces (10 atoms, 1,089 three-phonon q-points): 5.0 min on 16 vCPUs (AMD EPYC).", "Together these used 4.4 vCPU-hours."]}}